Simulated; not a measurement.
{"formula": "Sc4TiO4Se4", "space_group": "C2/m", "property": "orbital make-up of the electronic states", "method": {"name": "r²SCAN, with Löwdin's projections of the states", "program": "our DFT code", "known_error": "In our tests on 61 crystals, our DFT code and VASP agreed within 0.05 eV on a centre and 1 point on a share nine times in ten, but another choice of orbitals often changes a share by 10 to 60% of itself, and typically moves a centre by 0.1 eV, or by 0.3 for an early metal's d and 0.7 for a metal's p."}, "notes": ["Our DFT code projects the states on free atoms' orbitals, made orthogonal by Löwdin's method, and our own script averages over energy, so counts and shares are approximate.", "A shell's centre is the mean energy of the middle 80% of its filled states, over all its element's atoms, and its marks are the means around their 10% and 90% points. Its count includes its share of the bonds, so a formally empty shell has one too.", "What a shell has below the lowest energy that is counted, as in the 2s bands of N, O and F, is left out, so its count can be short.", "Energies are from the valence-band top, and states are counted down to −12 eV. A shell may have gaps between its marks, so its centre is a mean and needn't be a level. Weight in a distant band can pull a mark far out, and the centre too.", "The shares of the highest filled and the lowest empty state are means over any states that are degenerate with them. Those within 0.3 eV can differ, since a flatter band nearby can outweigh that state.", "The rest of the states lies in shells that aren't named, such as most elements' outer s, or in no orbital, as between the atoms. Most metals' empty p shells aren't projected on, so their neighbours' counts and shares take in part of that weight.", "The d shell of Sc is wide enough to take in part of the neighbours' states, so its weight in the filled states can be too high.", "These states are calculated without spin–orbit coupling, which would split Se 4p."], "caution": "The crystal's structure or ground state is in some doubt; see the notes after the results.", "structure": {"cell": {"a": 14.874, "b": 3.518, "c": 9.244, "beta": 117.34}, "sites": [["Sc", "4i", 0.2201, 0, 0.3354], ["Sc", "4i", 0.4705, 0, 0.6617], ["Ti", "2a", 0, 0, 0], ["O", "4i", 0.0542, 0, 0.2337], ["O", "4i", 0.3157, 0, 0.5876], ["Se", "4i", 0.1167, 0, 0.6348], ["Se", "4i", 0.3694, 0, 0.9836]], "relaxed_in": "r²SCAN", "starting_structure": "a calculated one from the Open Quantum Materials Database"}, "values": {"filled_shells": {"Sc 3d": {"electrons_per_atom": 1.3, "centre_eV": -3.9, "lower_mark_eV": -6.0, "upper_mark_eV": -1.2}, "Ti 3d": {"electrons_per_atom": 2.3, "centre_eV": -3.51, "lower_mark_eV": -6.0, "upper_mark_eV": -1.4}, "O 2p": {"electrons_per_atom": 4.9, "centre_eV": -4.76, "lower_mark_eV": -6.1, "upper_mark_eV": -2.8}, "Se 4p": {"electrons_per_atom": 4.7, "centre_eV": -2.33, "lower_mark_eV": -4.4, "upper_mark_eV": -0.7}}, "shares_within_0.3_eV_of_the_valence_band_top_percent": {"Se 4p": 84, "Sc 3d": 10, "O 2p": 4, "Ti 3d": 2, "the rest": 2}, "shares_within_0.3_eV_of_the_conduction_band_bottom_percent": {"Ti 3d": 74, "Se 4p": 19, "Sc 3d": 3, "the rest": 4}, "shares_of_the_highest_filled_state_percent": {"Se 4p": 84, "Sc 3d": 12, "O 2p": 3, "the rest": 1}, "shares_of_the_lowest_empty_state_percent": {"Ti 3d": 83, "Se 4p": 10, "Sc 3d": 4, "the rest": 4}}, "ground_state": {"method": "r²SCAN", "program": "our DFT code", "energy_above_hull_meV_per_atom": 47, "magnetic_order": "none"}, "notes_on_the_results": {"notes": ["The remaining notes are on the crystal's structure and ground state.", "In r²SCAN, a gap as narrow as this crystal's is often half the real one, or less."]}, "run_times": {"this_property": ["Our DFT code, r²SCAN single point with density of states (13 atoms, 9×9×9 k-mesh, 17×17×17 k-mesh for the density of states): 2.1 min on 16 vCPUs (AMD EPYC)."]}}